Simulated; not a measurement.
{"formula": "Mo2N", "space_group": "I4_1/amd", "property": "relaxed structure and ground state", "method": {"name": "r²SCAN+D4", "program": "dft", "in_general": "The crystal is relaxed with density functional theory in a plane-wave PAW code, using r²SCAN+D4, with spin. That is r²SCAN, a meta-GGA functional, with the D4 correction for dispersion forces. DFT starts from a learned potential's guess (PET-MAD or PET-OMat) where that lies near the starting structure, and from the starting structure too where the guess goes far. A few collinear magnetic orders are tried wherever a moment survives, and the relaxation keeps the starting symmetry unless such an order lowers it. All this is at 0 K, for perfectly ordered crystals, without zero-point energy, spin–orbit coupling or a Hubbard U. D4 adds an attraction between pairs of atoms, whose strength goes by their elements, their numbers of neighbours and their estimated charges, and a term for triples. For many elements the pairs' strength can change abruptly with the number of neighbours, which put steps of up to 40 meV per atom in the energies of their measured crystals as we scaled the cells. Such steps turned up with Be, Na, Mg, K, Ca, Cr, Mn, Fe, Co, Ni, Rb, Sr, Tc, Ru, Pd, In, Sn, Cs, Ba, Eu, Re, Os, Tl and Pb, though seldom with some of them. Smaller ones, of up to about 7 meV per atom, also turned up with some of the other elements, most often Mo and W."}, "values": {"volume_Å3_per_atom": 11.87, "density_g_per_cm3": 9.6, "formation_energy_eV_per_atom": -0.373, "band_gap_eV": 0.0, "magnetic_order": "none"}, "structure": {"origin_choice": 2, "cell": {"a": 4.246, "c": 7.9}, "sites": [["Mo", "8e", 0, 0.25, 0.139], ["N", "4a", 0, 0.75, 0.125]], "relaxed_in": "r²SCAN+D4", "starting_structure": "a measured one from the Crystallography Open Database", "before_relaxation": {"space_group": "I4_1/amd", "origin_choice": 2, "cell": {"a": 4.2, "c": 8}, "sites": [["Mo", "8e", 0, 0.25, 0.133], ["N", "4a", 0, 0.75, 0.125]]}}, "measured": ["Measured at an unlisted temperature: a = 4.200 Å and c = 8.000 Å (Monatshefte für Chemie 101, 127, 1970; COD 1541975). The relaxed volume is 0.9% larger. In the measured cell, the relaxed fractional coordinates put every atom within 0.05 Å of its measured place."], "notes_on_the_results": {"notes": ["Relaxed Mo₂N: space group I4_1/amd, 6 atoms in the primitive cell, 11.87 Å³ per atom, 9.60 g/cm³", "Neighbours: Mo has 3 N (1 at 2.09 and 2 at 2.13 Å) and 12 Mo at 2.75 to 3.05 Å. N has 6 Mo (2 at 2.09 and 4 at 2.13 Å) [NMo₆ octahedron].", "Formation energy: −0.373 eV per atom, from bcc Mo (space group Im-3m) and N₂ molecules.", "Magnetism: no moments. No lower state came from starting with parallel or opposed spins.", "Band gap (r²SCAN+D4): none, so it is a metal. The density of states at the Fermi level, averaged over about 0.1 eV, is 0.66 per eV per atom."]}, "run_times": {"this_calculation": ["r²SCAN+D4 single point, 11 runs: from 3 s (6 atoms, 432 k-points, light settings) to 8 s (12 atoms, 216 k-points, spin-polarised, light settings) on 4 vCPUs (AMD EPYC), summing to 57 s.", "r²SCAN+D4 single point (12 atoms, 216 k-points, spin-polarised, light settings): 5 s on 16 vCPUs (AMD EPYC).", "r²SCAN+D4 relaxation (6 atoms, 600 k-points, 5 steps): 5 s on 4 vCPUs (AMD EPYC).", "r²SCAN+D4 single point with band energies (6 atoms, 600 k-points, bands at 301 k-points): 7 s on 4 vCPUs (AMD EPYC).", "Together these used 5.9 vCPU-minutes."]}}